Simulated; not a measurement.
{"formula": "VO(PO4)", "space_group": "P4/n", "property": "point defect", "of": {"defect": "N on O's site", "site": ["O", "2c", 0.25, 0.25, 0.7458]}, "method": {"name": "HSE06 supercell at one k-point, with the atoms held where r²SCAN+rVV10 left them after a search in PBEsol, and corrected for its size", "program": "VASP 6.6.1, with our DFT code for the band gap and the permittivities, and pydefect 0.10.1 for the correction", "known_error": "Only two deep acceptors' levels were checked, which were 0.06 and 0.13 eV deeper than measured."}, "notes": ["Charges from +3 to −1 were calculated, in a supercell of 84 atoms whose images lie 9.7 Å apart. There, at one mean-value k-point, away from Γ, VASP relaxed 19 defect structures with PBEsol, and then, with r²SCAN+rVV10, the best at each charge that the defect held. A relaxation stops, often at its first step in the second functional, once it is predicted to gain under 4 meV more in the first or 8 meV in the second, and that gain is counted. One that runs out of steps may have up to 50 meV left. The size correction (after Kumagai and Oba) uses a static permittivity of 3.8 to 18.3 by axis. Of two sites it is on the one that is lowest at a charge of −1, by 0.27 eV in PBEsol. Its other charges were started only there, and on another site its levels may differ.", "In such a compound of V, HSE06's gap may be too wide as well as too narrow, and the levels' depths err with it.", "The remaining notes are on the crystal's structure and ground state.", "The gap in r²SCAN+rVV10 is typically 20 to 30% too narrow, by our tests."], "caution": "Some of these results are doubtful; see the notes after them.", "values": {"host_band_gap_eV": 3.1, "stable_charges": [3, -1], "further_charges_may_be_stable": true, "transition_levels": [{"charges": "+3/-1", "above_valence_band_eV": 1.24, "below_conduction_band_eV": 1.86}]}, "structure": {"origin_choice": 2, "cell": {"a": 6.16, "c": 4.156}, "sites": [["V", "2c", 0.25, 0.25, 0.1235], ["P", "2a", 0.25, 0.75, 0], ["O", "2c", 0.25, 0.25, 0.7458], ["O", "8g", 0.0486, 0.7272, 0.7845]], "relaxed_in": "r²SCAN+rVV10", "starting_structure": "a calculated one from the Materials Project"}, "ground_state": {"method": "r²SCAN+rVV10", "program": "our DFT code", "energy_above_hull_meV_per_atom": 21, "magnetic_order": "none"}, "notes_on_the_results": {"notes": ["VASP then ran HSE06 on five of the defect's structures and on the perfect cell, with the atoms held. Those are the states that were stable in r²SCAN or might become so, and the hybrid hasn't tested any other charge. The valence-band top is the perfect cell's highest level, moved by r²SCAN's step from its k-point to the true top, and the gap of 3.1 eV is HSE06's by our DFT code.", "As the Fermi level rises through the gap, the defect's charge goes from +3 to −1. (+3/−1) lies 1.24 eV above the valence-band top and 1.86 eV below the conduction-band bottom. It takes more than one electron at once (negative U), and there the charge +2 lies 0.18 eV higher, +1 lies 0.18 eV higher and 0 lies 0.10 eV higher.", "Counting from the valence-band top, the study from r²SCAN+rVV10's energies, in the same gap, has (+3/−1) at 1.27 eV.", "At a charge of −1, it has 1 V at 1.60 Å, where O had 1 V at 1.57 Å. At a charge of +3, it has 2 O at 1.40 to 1.48 Å, where O had 1 V at 1.57 Å (of which 1 V is now 1.90 Å away), and lies 1.6 Å off the site, and one V atom has moved 1.1 Å away from the defect's site.", "At a charge of +3, HSE06 leaves a force of 2.0 eV/Å, net of any in the perfect cell, on an atom, so that state might gain up to some tenths of an eV by relaxing.", "No charge more positive than +3 was calculated, though it may reach one, so a level may be missing. Only the nearest neighbours are listed, so longer bonds may be left out.", "The remaining notes are on the crystal's structure and ground state.", "The crystal lies 21 meV per atom above another structure of this formula, one from the Materials Project in space group P4/n too but with its atoms arranged differently."]}, "run_times": {"this_property": ["Our DFT code, r²SCAN single point, 2 runs (14 atoms): 7 s (54 k-points) and 11 s (216 k-points) on 4 vCPUs (AMD EPYC).", "Our DFT code, r²SCAN single point with band energies, 3 runs (14 atoms): from 6 s (54 k-points, bands at 6 k-points) to 12 s (54 k-points, bands at 67 k-points) on 4 vCPUs (AMD EPYC), summing to 28 s.", "Our DFT code, HSE06 single point with band energies (14 atoms, 54 k-points, bands at 1 k-point): 34 s on 16 vCPUs (AMD EPYC).", "Our DFT code, r²SCAN DFPT Γ-point phonons, permittivity and Born charges with their ground state (14 atoms, 90 k-points, further k-points of its own for the field's response): 34 s on 16 vCPUs (AMD EPYC).", "pydefect, finite-size charge corrections, 24 runs: 2 to 3 s each on 4 vCPUs, summing to 55 s.", "Its runs, timed or not, include those on the perfect crystal, and the semilocal search for the defect's structures."]}}